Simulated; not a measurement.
{"formula": "Hf3Co6Ga2", "space_group": "Im-3m", "property": "magnetic ground state among collinear orders", "method": {"name": "r²SCAN", "program": "dft", "known_error": "On metals of V to Ni other than oxides and halides in our tests, it told rightly whether a magnet has a net moment or is an antiferromagnet in 82 of 96, made strong magnets' net moments 14% too large on average, and gave moments to 13 of 22 that have no magnetic order. Its competing phases and elements may have used any of our builds. Put on one zero, their energies agreed within 0.13 meV per atom in nine of ten, but about one magnetic run in fifty ended in another state."}, "notes": ["The moments are spins alone, and a site's is that within a sphere whose radius is about 0.4 of its atom's shortest bond.", "The values with spin–orbit coupling rest on a further run, with no atom moved and the spins started along c. All the others leave it out.", "Moments that are too large can reverse the polarisation's sign, as they do in iron.", "r²SCAN puts the magnetic metals Cr, Fe and Co too low in energy beside many of their compounds, so one that has been made can seem unstable, most of all where that element is among its competing phases.", "In our tests r²SCAN made most magnetic metals' net moments too large, a few by over half. A weak moment can be several times too large, and even a large one may not be real."], "caution": "Some of these results are doubtful; see the notes after them.", "values": {"magnetic_order": "ferromagnetic", "kind_of_order_is_decided_in_this_method": true, "net_moment_μB_per_formula_unit": 6.04, "magnetisation_T": 0.46, "site_moments_μB": {"Hf": -0.14, "Co": 1.22}, "spin_polarisation_at_fermi_level_percent": -37, "with_spin_orbit": {"sizes_of_spin_moments_μB": {"Co": 1.25}, "net_spin_moment_μB_per_formula_unit": 6.53}, "without_it_on_the_same_k_points": {"sizes_of_spin_moments_μB": {"Co": 1.26}, "net_spin_moment_μB_per_formula_unit": 6.63}, "list_of_orders": [{"order": "parallel spins", "energy_meV_per_magnetic_atom": 0}, {"order": "spins opposed in 1/4 of the Co–Co pairs at 2.47 Å, 1/3 at 2.68 Å and half at 4.13 Å", "energy_meV_per_magnetic_atom": 23}, {"order": "spins opposed in 1/3 of the Co–Co pairs at 2.47 Å, half at 2.68 Å and 2/3 at 4.13 Å", "energy_meV_per_magnetic_atom": 28}, {"order": "spins opposed in 1/3 of the Co–Co pairs at 2.47 Å, half at 2.68 Å and 1/3 at 4.13 Å", "energy_meV_per_magnetic_atom": 31}, {"order": "spins opposed in all of the Co–Co pairs at 2.47 Å, none at 2.68 Å and none at 4.13 Å (0.7 μB on Co)", "energy_meV_per_magnetic_atom": 60}]}, "structure": {"cell": {"a": 8.514}, "sites": [["Hf", "12e", 0.2838, 0, 0], ["Co", "24h", 0, 0.3429, 0.3429], ["Ga", "8c", 0.25, 0.25, 0.25]], "relaxed_in": "r²SCAN", "starting_structure": "a calculated one from the Alexandria database"}, "ground_state": {"method": "r²SCAN", "program": "dft", "energy_above_hull_meV_per_atom": 95}, "notes_on_the_results": {"notes": ["By their coarse meshes of k-points, the list's energies can be several meV off.", "The polarisation is averaged over about 0.1 eV, and is negative since it favours the minority spin.", "This is the lowest state found from 11 collinear starts. The list's distances and energies, per Co, are from rougher runs with fewer k-points, on the structure relaxed from parallel spins. With the two compared states relaxed and with the full k-points, the best other state of short period (spins opposed in all of the pairs at 2.47 Å, none at 2.68 Å and none at 4.13 Å) lies 22 meV per Co higher. An order that turns over less often, as with two layers up and two down, or unevenly, as with one spin in four, lies closer to parallel spins, at +12.9 meV per Co with the full k-points, but isn't counted as the best other state. The list leaves out further states, from +38 up."]}}